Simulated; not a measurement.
{"step": "CH3O* → HCHO* + H*", "face": "Ni(111)", "about": "Part of a network of reactions for the thermal atomic layer deposition of Ni on itself. The slab was cut from the crystal at rev-vdW-DF2's lattice (a = 3.497 Å), and is 6.1 Å thick, with its lowest 50% of atoms held. It's a magnet in rev-vdW-DF2, with up to 0.7 μB on an atom, and the learned potentials that proposed its structures take no spin. In rev-vdW-DF2's tests of this slab with Cl, CO and an adatom, a finer k-mesh than the energies' moved an energy of adsorption by up to 0.01 eV (0.8%), a wider cell (where the site was the same) by 0.007 eV (0.4%), and more held layers by 0.01 eV (0.6%), where the percentages are of those energies' mean size. r²SCAN+rVV10 makes the clean slab a stronger magnet than rev-vdW-DF2 does (0.81 μB an atom against 0.65), and can stand apart on it: counted from CH₄ and H₂, it puts a C atom 0.48 eV higher, against at most 0.13 on the pure metals without spin.", "method": "Plane-wave PAW DFT in our DFT code. rev-vdW-DF2 made the structures and vibrations, from starts that learned potentials proposed, and r²SCAN+rVV10, optB88-vdW and RPBE are single points on those structures. optB88-vdW is close kin to rev-vdW-DF2, so their agreement shows little, and RPBE has no dispersion, so it binds large fragments too weakly. A star marks what is adsorbed. Each fragment is alone in its cell on a clean face, where a film that grows is crowded and rough. Energies are electronic, with no zero-point energy unless they say so. The slab is Ni64, with its lowest 32 atoms held, in a cell of 0.85 nm² by 22.5 Å, with a dipole correction. Its k-mesh is 2×2 shifted for structures and 3×3 shifted for energies, which are extrapolated from a Gaussian smearing of 0.2 eV. Each energy had a search for lower electronic states. rev-vdW-DF2's also tested for a magnet, and the other methods have spin only where it found one. Wavenumbers are with the slab held still, so by the reduced mass the stretch of a bond to one of its atoms is too low, by up to about half where that atom is much the lighter. Reactants and products are each at their lowest found, and apart, from runs that aren't among those timed here. Atoms count as bonded within 1.22 times the sum of their covalent radii plus 0.1 Å, and hollows of different stacking aren't told apart.", "search": "The learned potential PET-MAD began 18 scans and 40 guesses with the bonds half made, and refined the lowest, which it also tried at 24 other places. Another learned potential climbed from 32 copies of the lowest tops. DFT tried 2 of the lowest paths, and a lower one may exist. Moves between sites and conformers are taken to be faster than the step. One calculator jumped between all these structures, which is the likely cause of any warning on its trajectory's energy.", "known_errors": ["Against 15 barriers of small molecules on Ru, Rh, Ir and NiAl, derived from measurements (three are those of functionals that match molecular beams, one of them RPBE), the mean absolute error was 0.41 eV (46% of the mean size) in rev-vdW-DF2, 0.50 (55%) in r²SCAN+rVV10, 0.35 (39%) in optB88-vdW and 0.16 (18%) in RPBE. On average rev-vdW-DF2 put the 7 from the gas 0.56 eV (77%) too low, the 5 splittings on the surface 0.29 eV (31%) too low and the 3 recombinations 0.28 eV (22%) too high. In rev-vdW-DF2, 29 differences between them of over 0.2 eV (0.87 on average) were 58% off, and 86% had the right sign. So rev-vdW-DF2 missed our pass mark (0.2 eV and 25%, with differences under 50% off and 85% right in sign). RPBE met it. Trends between faces are barely tested. No measured case had a halogen, a precursor or a large ligand, or was on Mo or a silicide.", "A random 162 steps were searched again on PET-MAD alone, about three times as hard and from another seed. In rev-vdW-DF2 its top was over 0.1 eV lower (about 14% of a typical barrier) in 24, and that much higher in 11. Only 10 of the lower ones were converged saddles that lead to the products, and those were at most 0.5 eV lower.", "As a test of the program alone, VASP made r²SCAN+rVV10 single points on the same structures for 1099 steps of smaller fragments without spin. Its barriers differed from our DFT code's by a mean 0.004 eV (0.6% of their mean size), and by at most 0.03."], "outcome": "The top is a saddle that was converged on DFT's forces, with a negative curvature along its mode. DFT relaxations from its two sides gave the structures before and after it. Those could stop at 0.05 eV/Å, so either may be a shelf and no true minimum.", "top_above_the_reactants_eV": {"rev-vdW-DF2": 0.88, "r²SCAN+rVV10": 1.0, "optB88-vdW": 0.97, "RPBE": 1.0, "range": "0.12 eV, 12% of their mean size (0.12 eV without RPBE)"}, "reaction_energy_eV": {"rev-vdW-DF2": 0.24, "r²SCAN+rVV10": 0.39, "optB88-vdW": 0.31, "RPBE": 0.39, "range": "0.15 eV, 45% of their mean size (0.15 eV without RPBE)", "signs": "agree"}, "rates": {"about": "By transition-state theory, at kT/h over the highest in free energy of the top and the two sides, with no tunnelling, diffusion or count of equivalent paths. Where two fragments meet, a constant is per site, and is to be multiplied by both coverages. The adsorbate's atoms vibrate harmonically on a rigid slab, with imaginary modes and those under 50 cm⁻¹ raised to that, which understates the entropy of what is loosely bound.", "°C": [200, 300, 400], "forward": {"rev-vdW-DF2_zero_point_change_to_the_top_eV": -0.18, "rev-vdW-DF2_prefactor_over_the_top_at_300_°C_per_s": "4.4e+12", "log10_rate_constant_per_s": {"rev-vdW-DF2": [5.1, 6.4, 7.4], "r²SCAN+rVV10": [3.9, 5.5, 6.6], "optB88-vdW": [4.1, 5.7, 6.8], "RPBE": [3.8, 5.4, 6.5], "range": [1.3, 1.0, 0.9], "range_without_RPBE": [1.2, 0.9, 0.8]}}, "backward": {"rev-vdW-DF2_zero_point_change_to_the_top_eV": -0.02, "rev-vdW-DF2_prefactor_over_the_top_at_300_°C_per_s": "1.8e+13", "log10_rate_constant_per_s": {"rev-vdW-DF2": [6.5, 7.7, 8.6], "r²SCAN+rVV10": [7.0, 8.1, 8.9], "optB88-vdW": [6.3, 7.6, 8.5], "RPBE": [6.9, 8.1, 8.9], "range": [0.7, 0.5, 0.4], "range_without_RPBE": [0.7, 0.5, 0.4]}}}, "in_rev-vdW-DF2": {"apart": {"CH3O*": "O to 3 Ni", "HCHO*": "C to 1 Ni; O to 2 Ni", "H*": "H to 3 Ni"}, "along_the_path": {"before": {"eV_against_the_top_on_the_structures_mesh": -0.77, "parting_C1–H2_Å": 1.1, "bonded": "O to 3 Ni"}, "top": {"eV_against_the_top_on_the_structures_mesh": 0.0, "parting_C1–H2_Å": 1.52, "bonded": "C to 1 Ni; H to 1 Ni; O to 2 Ni"}, "after": {"eV_against_the_top_on_the_structures_mesh": -0.48, "parting_C1–H2_Å": 2.42, "bonded": "C to 1 Ni; H to 3 Ni; O to 2 Ni"}}, "at_the_top": {"bonds_to_the_slab_Å": {"C1–Ni(s)": [2.09], "H2–Ni(s)": [1.54], "O5–Ni(s)": [1.98, 1.98]}, "own_bonds_Å": {"C1–H3": 1.1, "C1–H4": 1.1, "C1–O5": 1.38}, "bader_charge_e": -0.51, "bader_charges_e": {"C1": 0.44, "H2": -0.06, "H3": 0.06, "H4": 0.06, "O5": -1.01}, "work_function_eV": {"clean": 5.33, "with_it": 4.82}, "d_band_centre_of_the_bonded_atoms_when_clean_eV": -1.46, "moment_of_the_cell_μB": {"clean": 41.45, "with_it": 41.21}, "largest_move_of_a_slab_atom_Å": 0.1, "wavenumbers_cm-1": "913i 127 153 230 291 333 457 830 999 1153 1194 1420 1771 2930 3004", "structure_Å": "C1 0.00 0.00 2.07; H2 -0.69 1.13 1.32; H3 0.33 0.79 2.77; H4 -0.79 -0.64 2.50; O5 1.07 -0.71 1.57; Ni(s) -0.57 0.22 0.07; Ni(s) 0.74 -1.97 0.09; Ni(s) 2.02 0.19 0.07"}}, "run_times": ["a search for a fragment's poses with the learned potential PET-MAD (69 atoms): 160 s on 16 vCPUs (Intel Xeon).", "a search for a step's saddles with the learned potential PET-MAD (69 atoms): 1,119 s on 16 vCPUs (Intel Xeon).", "rev-vdW-DF2 search for a saddle and its ends in our DFT code, with the learned potential PET-MAD choosing the steps, 2 runs (69 atoms): 1,506 to 2,963 s each on 16 vCPUs (Intel Xeon).", "rev-vdW-DF2 relaxation of a slab in our DFT code (64 atoms): 78 s on 16 vCPUs (AMD EPYC).", "rev-vdW-DF2 single point on a slab in our DFT code, with a search for lower electronic states, 3 runs (64 to 69 atoms): 145 to 204 s each on 16 vCPUs (AMD EPYC, Intel Xeon).", "r²SCAN+rVV10 single point on a slab in our DFT code, with a search for lower electronic states, 2 runs (64 to 69 atoms): 550 to 1,373 s each on 16 vCPUs (Intel Xeon).", "optB88-vdW single point on a slab in our DFT code, with a search for lower electronic states, 2 runs (64 to 69 atoms): 158 to 224 s each on 16 vCPUs (AMD EPYC).", "RPBE single point on a slab in our DFT code, with a search for lower electronic states, 2 runs (64 to 69 atoms): 164 to 316 s each on 16 vCPUs (AMD EPYC, Intel Xeon).", "searches for saddles and their ends with a learned potential, and not DFT (69 atoms): 20 s on one shared H100.", "rev-vdW-DF2 force constants of an adsorbate by finite differences in our DFT code (69 atoms): 682 s on 16 vCPUs (AMD EPYC)."]}